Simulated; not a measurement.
{"formula": "Rb2NiAuBr6", "space_group": "I4/mmm", "property": "Bader charges", "method": {"name": "r²SCAN+U+rVV10 (U = 2.4 eV on Ni), with Bader's analysis of the density", "program": "our DFT code", "known_error": "In our tests on over 100 crystals, our DFT code's and VASP's mean charges of an element differed by 0.01 e in the median, and by about 0.3 e at most, in perchlorates, where our DFT code's match a calculation with all the electrons."}, "notes": ["Sites are numbered by element in the order of the structure's list, and are given only where an element's atoms differ by 0.05 e or more.", "A Bader charge is not an oxidation state: in a salt it's usually smaller, and in an alloy it also counts how the atoms share the space.", "Our own script averages the atoms' charges, and gives any maximum of the density on a bond between two like atoms of a non-metal or metalloid to those atoms.", "The values leave out spin–orbit coupling.", "The remaining notes are on the crystal's structure and ground state.", "In our tests on five chlorides and bromides, the gap in r²SCAN with a U was up to 1.5 eV too narrow.", "r²SCAN+U+rVV10 can choose the wrong magnetic order, or give one to a crystal that really has none."], "values": {"mean_charges_e": {"Rb": 0.87, "Ni": 0.94, "Au": 0.48, "Br": -0.53}, "charges_of_unlike_sites_e": {"Br1": -0.6, "Br2": -0.49}, "mean_basin_volumes_Å3": {"Rb": 29.1, "Ni": 11.4, "Au": 20.4, "Br": 34.2}}, "structure": {"cell": {"a": 7.332, "c": 10.984}, "sites": [["Rb", "4d", 0, 0.5, 0.25], ["Ni", "2a", 0, 0, 0], ["Au", "2b", 0, 0, 0.5], ["Br", "4e", 0, 0, 0.2195], ["Br", "8h", 0.2528, 0.2528, 0]], "relaxed_in": "r²SCAN+U+rVV10 (U = 2.4 eV on Ni)", "starting_structure": "a calculated one from the Open Quantum Materials Database"}, "ground_state": {"method": "r²SCAN+U+rVV10", "program": "our DFT code", "energy_above_hull_meV_per_atom": 74, "magnetic_order": "antiferromagnetic"}, "run_times": {"this_property": ["Our DFT code, r²SCAN+U+rVV10 single point with Bader charges (20 atoms, 64 k-points, spin-polarised): 29 s on 16 vCPUs (Intel Xeon)."]}}